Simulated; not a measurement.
{"formula": "MgCr2O4", "space_group": "Fd-3m", "property": "relaxed structure and ground state", "method": {"name": "r²SCAN+D4", "program": "dft", "in_general": "The crystal is relaxed with density functional theory in a plane-wave PAW code, using r²SCAN+D4, with spin. That is r²SCAN, a meta-GGA functional, with the D4 correction for dispersion forces. DFT starts from a learned potential's guess (PET-MAD or PET-OMat) where that lies near the starting structure, and from the starting structure too where the guess goes far. A few collinear magnetic orders are tried wherever a moment survives, and the relaxation keeps the starting symmetry unless such an order lowers it. All this is at 0 K, for perfectly ordered crystals, without zero-point energy, spin–orbit coupling or a Hubbard U. D4 adds an attraction between pairs of atoms, whose strength goes by their elements, their numbers of neighbours and their estimated charges, and a term for triples. For many elements the pairs' strength can change abruptly with the number of neighbours, which put steps of up to 40 meV per atom in the energies of their measured crystals as we scaled the cells. Such steps turned up with Be, Na, Mg, K, Ca, Cr, Mn, Fe, Co, Ni, Rb, Sr, Tc, Ru, Pd, In, Sn, Cs, Ba, Eu, Re, Os, Tl and Pb, though seldom with some of them. Smaller ones, of up to about 7 meV per atom, also turned up with some of the other elements, most often Mo and W."}, "notes": ["The dispersion term of r²SCAN+D4 can change abruptly with an atom's number of neighbours. As we scaled measured crystals' cells, this put steps of up to 29 meV per atom in the energies of some with Mg, and of up to 41 meV per atom in the energies of some with Cr. We didn't check this crystal or its elements' references for such a step. One could make its cell and energy wrong."], "values": {"volume_Å3_per_atom": 10.64, "density_g_per_cm3": 4.29, "formation_energy_eV_per_atom": -2.693, "band_gap_eV": 2.75, "least_direct_gap_eV": 2.75, "magnetic_order": "antiferromagnetic", "net_spin_moment_μB_per_formula_unit": 0.0, "largest_atomic_spin_moment_μB": 2.44}, "structure": {"origin_choice": 2, "cell": {"a": 8.416}, "sites": [["Mg", "8a", 0.125, 0.125, 0.125], ["Cr", "16d", 0.5, 0.5, 0.5], ["O", "32e", 0.2613, 0.2613, 0.2613]], "relaxed_in": "r²SCAN+D4", "starting_structure": "a measured one from the Crystallography Open Database", "before_relaxation": {"space_group": "Fd-3m", "origin_choice": 2, "cell": {"a": 8.327}, "sites": [["Mg", "8a", 0.125, 0.125, 0.125], ["Cr", "16d", 0.5, 0.5, 0.5], ["O", "32e", 0.2589, 0.2589, 0.2589]]}}, "measured": ["Measured at an unlisted temperature: a = 8.329 Å (Tarantino et al., IUCrJ, 2016; COD 1543900). The relaxed volume is 3.2% larger. In the measured cell, the relaxed fractional coordinates put every atom within 0.01 Å of its measured place.", "The calculation began from the structure of COD 1533115 (Ehrenberg et al., Powder Diffraction 17, 230, 2002)."], "notes_on_the_results": {"notes": ["Relaxed MgCr₂O₄: space group Fd-3m, 14 atoms in the primitive cell, 10.64 Å³ per atom, 4.29 g/cm³", "Neighbours: Mg has 4 O at 1.99 Å [MgO₄ tetrahedron]. Cr has 6 O at 2.01 Å [CrO₆ octahedron, angles 84 to 96°]. O has 1 Mg at 1.99 Å and 3 Cr at 2.01 Å. The shortest Cr–Cr distance is 2.98 Å, Mg–Cr 3.49 Å and Mg–Mg 3.64 Å.", "Formation energy: −2.693 eV per atom, from hcp Mg (space group P6_3/mmc), antiferromagnetic bcc Cr (space group Im-3m) and O₂ molecules.", "Magnetism: antiferromagnetic, with no net moment. Spins are opposed in 2/3 of the Cr–Cr pairs at 2.98 Å. The spins form (210) layers 0.9 Å apart, two up and two down. The moments within atomic spheres, whose radii are about 0.4 of each atom's shortest bond and so grow with it, are Cr ±2.44 μB.", "This is the lowest state found from six collinear starts. On the structure relaxed from parallel spins, rougher runs with fewer k-points give the states these energies in meV per Cr, by the share of Cr–Cr pairs that are opposed: this order (2/3 at 2.98 Å and 1/3 at 5.15 Å), −29; 2/3 at 2.98 Å and 2/3 at 5.15 Å, −27; half at 2.98 Å and half at 5.15 Å, −20; 1/3 at 2.98 Å and 2/3 at 5.15 Å, −15.0; parallel, 0. With each relaxed and with the full k-points, this state lies 32 meV per Cr below parallel spins. The list leaves out the state without moments, which lies at +2337.", "This order strains the crystal by up to 0.3% and shifts atoms by up to 0.01 Å, which is averaged out in the structure above.", "Band gap (r²SCAN+D4): 2.75 eV, direct. That is in the zone of the magnetic cell, which is twice as large as the crystal's primitive cell and folds its bands."]}, "run_times": {"this_calculation": ["The learned potential PET-OMat, first guess at the structure, which DFT may not use (14 atoms): 10 s on 4 vCPUs (Intel Xeon).", "r²SCAN+D4 single point, 8 runs: from 3 s (14 atoms, 4×4×4 k-mesh, light settings) to 7 s (28 atoms, 32 k-points, spin-polarised, light settings) on 4 vCPUs (AMD EPYC), summing to 40 s.", "r²SCAN+D4 single point (28 atoms, 150 k-points, spin-polarised): 16 s on 16 vCPUs (Intel Xeon).", "r²SCAN+D4 relaxation (14 atoms, 4×4×4 k-mesh, spin-polarised, 6 steps): 9 s on 4 vCPUs (AMD EPYC).", "r²SCAN+D4 relaxation (28 atoms, 36 k-points, spin-polarised, 7 steps): 10 s on 16 vCPUs (AMD EPYC).", "r²SCAN+D4 single point with band energies, 3 runs (28 atoms, 150 k-points, spin-polarised): from 13 s (bands at 19 k-points) to 25 s (bands at 65 k-points) on 16 vCPUs (AMD EPYC), summing to 60 s.", "Together these used 27 vCPU-minutes."]}}